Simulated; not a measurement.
{"material": "amorphous SiO₂/largely crystalline HfO₂ with an oxide layer of 75% Ca and 25% V", "family": "dipole layers between amorphous silica and largely crystalline hafnia", "design": {"dopant": "Ca", "codopant": "V", "share": 25}, "added_cations_1e14_per_cm2": {"Ca": 5.44, "V": 1.81}, "method": "Learned potentials made this structure. NEP89 quenched the two films, and PET-MAD relaxed them, and then, with every mass set to 25 u, melted the middle of the stack at 5000 K, held it at 3200 K for 4.5 ps, cooled it to 1400 K in 9 ps and then to 100 K, and relaxed it. r²SCAN at 500 eV (PAW, Γ point, dipole correction) then relaxed it for up to 12 steps, towards 0.12 eV/Å. Atoms tagged 0 stayed where the potentials put them, and those tagged 2 moved as one body. The undoped stacks' and crystalline oxides' values were calculated beforehand in the DFT code, with the same PAW files. A threshold shift is the vacuum step of a blank, which is the same stack with a layer of HfO₂, less this stack's.", "check_against_measurements": "This method missed its check: for six elements, differences between mean shifts were 0.32 V off, where 0.25 was allowed and predicting no change gives 0.44. That supports a large change's direction, and not its size. The other quantities are unchecked. No measured shift was compared for Ca. No measured shift was compared for V.", "limits": "There is no silicon channel, gate metal or fixed charge, and the layer was put at the interface by hand. The potentials have no explicit long-range electrostatics. PET-MAD's energies favour large dipoles more than r²SCAN's do, so it probably exaggerates differences between layers. The slab's free faces can set its gap. The melt's height is fixed by an assumed volume for each oxide, which the added thickness mostly repeats.", "note": "This is one small glass. Its step scatters from glass to glass by 0.6 to 1.2 V, depending on the layer, so only the mean of many is a prediction. A state's shares are as the DFT code divides it among the atoms, and another division would give other shares.", "zero_of_the_shifts": "The blank only adds HfO₂ to HfO₂, which should shift nothing, yet its vacuum step lies 0.26 ± 0.05 V from that of the stack with no layer, for an unknown cause. So the zero of these shifts is unsure by about that much, and those from the blank were mostly more negative than the measured ones.", "threshold_shift_of_all_cells_V": {"mean": -0.585, "standard_error": 0.078, "cells": 127, "mean_from_the_stack_with_no_layer": -0.326}, "r2SCAN": {"vacuum_step_hafnia_less_silica_eV": -1.45, "slab_gap_eV": 1.669, "highest_filled_state_shares": {"O": 0.95, "Si": 0.04, "Hf": 0.0, "V": 0.0, "Ca": 0.02}, "lowest_empty_state_shares": {"O": 0.22, "Si": 0.01, "Hf": 0.02, "V": 0.74, "Ca": 0.01}, "threshold_shift_V": -0.474, "largest_force_left_eV_per_angstrom": 0.178, "dopants": {"Ca": {"effective_coordination_number": 4.74, "oxygen_bond_angstrom": 2.336, "share_of_its_oxygens_on_Si": 0.54, "share_of_its_oxygens_on_Hf": 0.46}, "V": {"effective_coordination_number": 4.07, "oxygen_bond_angstrom": 1.736, "share_of_its_oxygens_on_Si": 0.22, "share_of_its_oxygens_on_Hf": 0.44}}, "Si_O_Si_bridges": 41, "oxygens_on_one_Si": 14, "O_O_bonds": 0}, "structure_from_the_learned_potentials": {"cell_angstrom": [10.5, 10.5, 29.0], "elements": "O O O O O Si O Si O O O O Si O Si O Si O Si O O O O Si O Si Si Si O Si O O O Si O Si Si O Si Si O O Si O O Si O Si O O O O O O O Si Si O O O O Si O O O O O O Si O O Si O O O O Hf O Hf Hf Hf Hf O O O O O O O Hf O O O O O O Hf O Hf Hf O O O O O O Hf O O O O Hf O Hf O O O Hf O Hf O O O O Hf O O O O O Hf Hf Hf O O Hf Hf O O Hf O Hf Hf Hf O O V O O O O V Ca O Ca Ca O Ca Ca Ca O O O", "tags": "1110100010101001100111111110100100011111110100100011001110100000010000101121112222212122212111212212111121221121212122222211221222121111121121121111111111111111111", "positions_angstrom": [[4.139, 1.756, 10.258], [2.699, 7.578, 9.858], [5.074, 6.837, 11.068], [7.817, 4.798, 8.037], [10.078, 4.992, 12.631], [1.522, 1.25, 6.286], [5.402, 3.393, 7.78], [4.64, 0.647, 6.417], [7.474, 5.71, 11.922], [2.52, 8.545, 5.466], [4.405, 4.251, 9.888], [1.077, 5.396, 6.767], [4.446, 0.394, 9.472], [9.558, 6.74, 7.998], [8.636, 4.002, 6.88], [9.094, 1.403, 9.374], [2.661, 8.94, 13.588], [3.071, 0.876, 6.172], [10.462, 2.067, 8.639], [3.347, 8.552, 12.174], [6.975, 2.039, 14.153], [6.986, 8.472, 11.762], [6.652, 2.49, 9.956], [8.014, 8.337, 16.202], [8.548, 3.121, 11.555], [5.554, 1.834, 13.363], [6.498, 10.025, 11.576], [1.106, 8.886, 6.183], [7.467, 6.81, 9.652], [4.436, 5.568, 5.785], [0.708, 10.421, 5.723], [0.708, 2.808, 9.833], [4.964, 9.688, 5.783], [10.241, 6.297, 6.578], [1.336, 2.779, 5.68], [3.621, 7.183, 15.884], [3.446, 7.178, 11.292], [7.806, 0.555, 11.458], [5.197, 2.932, 10.564], [8.077, 1.917, 10.529], [2.83, 0.021, 13.854], [9.444, 5.172, 10.19], [2.011, 4.146, 6.313], [2.59, 6.014, 11.998], [1.316, 8.785, 7.81], [4.153, 4.334, 8.264], [0.47, 5.515, 18.12], [5.995, 3.208, 6.256], [0.04, 7.7, 5.8], [4.352, 5.691, 7.406], [2.049, 3.273, 14.442], [9.158, 7.149, 16.158], [7.597, 3.036, 6.15], [9.241, 5.176, 5.911], [3.01, 10.163, 9.427], [8.814, 4.756, 11.698], [6.71, 6.958, 11.102], [9.753, 3.099, 7.622], [8.55, 9.53, 15.26], [5.626, 4.54, 5.391], [3.855, 8.33, 7.705], [4.02, 8.399, 6.075], [4.667, 7.1, 5.339], [5.421, 1.825, 5.651], [1.115, 1.322, 7.831], [5.586, 10.038, 10.243], [2.792, 3.655, 7.666], [5.012, 0.698, 8.001], [2.661, 8.774, 8.727], [3.067, 4.83, 5.271], [5.678, 0.252, 12.801], [8.626, 5.834, 8.966], [6.433, 8.017, 16.266], [5.748, 3.028, 19.948], [2.254, 1.992, 23.728], [2.502, 1.286, 16.278], [4.077, 9.359, 19.589], [5.791, 8.279, 19.166], [7.503, 8.39, 23.301], [2.252, 5.804, 22.206], [0.503, 8.391, 23.304], [0.503, 3.14, 23.303], [7.504, 6.917, 21.913], [9.333, 0.28, 20.016], [0.502, 9.642, 21.719], [7.322, 2.987, 17.953], [0.504, 1.669, 21.913], [5.754, 7.245, 23.727], [0.504, 4.392, 21.72], [5.691, 6.741, 17.764], [9.251, 9.684, 23.674], [0.52, 1.002, 14.486], [2.252, 3.018, 19.868], [1.23, 8.317, 13.943], [9.252, 1.992, 23.727], [9.171, 3.027, 19.7], [4.004, 8.39, 23.304], [7.502, 1.667, 21.913], [5.724, 1.586, 18.557], [5.752, 5.804, 22.205], [7.484, 5.849, 18.101], [0.558, 2.737, 18.038], [5.74, 5.549, 20.031], [9.332, 8.199, 19.919], [2.253, 7.243, 23.729], [0.586, 8.062, 17.963], [5.752, 0.554, 22.203], [9.253, 7.243, 23.728], [5.73, 0.192, 20.124], [3.96, 5.555, 18.16], [4.001, 4.39, 21.722], [0.515, 9.411, 19.571], [7.502, 9.641, 21.717], [2.162, 6.7, 18.309], [4.001, 9.64, 21.72], [4.072, 0.221, 18.132], [2.25, 9.685, 23.677], [2.252, 0.555, 22.204], [0.503, 6.918, 21.914], [9.253, 0.555, 22.202], [5.753, 1.994, 23.728], [5.752, 4.436, 23.679], [3.729, 8.338, 14.74], [9.221, 5.517, 20.03], [7.503, 3.139, 23.304], [4.003, 1.668, 21.914], [2.211, 5.54, 20.049], [4.003, 6.916, 21.917], [7.501, 4.391, 21.72], [2.25, 4.435, 23.68], [7.438, 4.336, 19.584], [9.253, 5.804, 22.204], [7.623, 9.466, 19.585], [6.567, 4.104, 15.723], [7.48, 0.502, 18.314], [2.225, 1.586, 18.38], [4.005, 4.187, 19.65], [9.252, 4.433, 23.677], [2.218, 0.279, 20.006], [9.268, 1.632, 18.236], [5.753, 9.685, 23.676], [0.47, 4.112, 19.601], [9.362, 6.85, 18.315], [4.003, 3.139, 23.304], [4.784, 6.09, 15.848], [3.768, 7.996, 17.345], [2.083, 1.596, 14.641], [8.815, 2.018, 16.15], [4.337, 1.979, 14.381], [5.391, 2.967, 12.171], [2.168, 6.478, 16.037], [7.138, 2.614, 16.031], [0.278, 9.16, 15.91], [2.392, 8.231, 19.681], [4.45, 10.376, 15.778], [1.223, 4.535, 10.892], [8.289, 8.645, 17.82], [8.841, 0.845, 14.026], [4.136, 3.824, 15.869], [1.076, 5.986, 13.99], [0.434, 0.22, 17.975], [5.834, 1.542, 16.464], [3.984, 2.818, 18.039]]}, "structure_after_r2SCAN": {"cell_angstrom": [10.5, 10.5, 29.0], "elements": "O O O O O Si O Si O O O O Si O Si O Si O Si O O O O Si O Si Si Si O Si O O O Si O Si Si O Si Si O O Si O O Si O Si O O O O O O O Si Si O O O O Si O O O O O O Si O O Si O O O O Hf O Hf Hf Hf Hf O O O O O O O Hf O O O O O O Hf O Hf Hf O O O O O O Hf O O O O Hf O Hf O O O Hf O Hf O O O O Hf O O O O O Hf Hf Hf O O Hf Hf O O Hf O Hf Hf Hf O O V O O O O V Ca O Ca Ca O Ca Ca Ca O O O", "tags": "1110100010101001100111111110100100011111110100100011001110100000010000101121112222212122212111212212111121221121212122222211221222121111121121121111111111111111111", "positions_angstrom": [[4.15, 1.761, 10.253], [2.697, 7.546, 9.798], [5.093, 6.765, 10.964], [7.817, 4.798, 8.037], [9.991, 4.903, 12.692], [1.522, 1.25, 6.286], [5.402, 3.393, 7.78], [4.64, 0.647, 6.417], [7.458, 5.668, 11.889], [2.52, 8.545, 5.466], [4.446, 4.254, 9.868], [1.077, 5.396, 6.767], [4.434, 0.39, 9.464], [9.558, 6.74, 7.998], [8.636, 4.002, 6.88], [9.104, 1.344, 9.306], [2.67, 8.928, 13.376], [3.071, 0.876, 6.172], [10.462, 2.067, 8.639], [3.423, 8.436, 12.062], [7.133, 2.183, 13.932], [6.956, 8.435, 11.758], [6.669, 2.418, 9.851], [8.231, 8.174, 15.846], [8.543, 3.061, 11.482], [5.674, 1.915, 13.231], [6.506, 9.986, 11.541], [1.106, 8.886, 6.183], [7.482, 6.834, 9.632], [4.436, 5.568, 5.785], [0.708, 10.421, 5.723], [0.673, 2.769, 9.877], [4.964, 9.688, 5.783], [10.241, 6.297, 6.578], [1.336, 2.779, 5.68], [3.704, 7.176, 15.607], [3.458, 7.049, 11.18], [7.823, 0.5, 11.373], [5.242, 2.93, 10.463], [8.091, 1.873, 10.442], [2.865, 0.054, 13.446], [9.415, 5.15, 10.183], [2.011, 4.146, 6.313], [2.636, 5.884, 11.887], [1.316, 8.785, 7.81], [4.153, 4.334, 8.264], [0.664, 5.378, 17.797], [5.995, 3.208, 6.256], [0.04, 7.7, 5.8], [4.352, 5.691, 7.406], [1.89, 2.937, 13.559], [9.412, 7.01, 15.742], [7.597, 3.036, 6.15], [9.241, 5.176, 5.911], [2.999, 10.164, 9.435], [8.804, 4.707, 11.652], [6.708, 6.916, 11.067], [9.753, 3.099, 7.622], [8.676, 9.409, 14.924], [5.626, 4.54, 5.391], [3.855, 8.33, 7.705], [4.02, 8.399, 6.075], [4.667, 7.1, 5.339], [5.421, 1.825, 5.651], [1.115, 1.322, 7.831], [5.561, 10.024, 10.244], [2.792, 3.655, 7.666], [5.012, 0.698, 8.001], [2.661, 8.774, 8.727], [3.067, 4.83, 5.271], [5.772, 0.278, 12.8], [8.626, 5.834, 8.966], [6.687, 7.759, 15.924], [5.941, 2.868, 19.651], [2.455, 1.825, 23.397], [2.562, 1.344, 15.913], [4.27, 9.199, 19.214], [6.017, 8.12, 18.784], [7.704, 8.223, 22.97], [2.453, 5.636, 21.875], [0.704, 8.224, 22.973], [0.704, 2.972, 22.972], [7.704, 6.75, 21.582], [9.536, 0.128, 19.697], [0.703, 9.474, 21.388], [7.562, 2.821, 17.733], [0.705, 1.501, 21.583], [5.955, 7.078, 23.396], [0.705, 4.224, 21.39], [5.89, 6.566, 17.373], [9.452, 9.517, 23.344], [0.493, 0.734, 14.352], [2.454, 2.862, 19.536], [1.224, 8.394, 13.768], [9.453, 1.825, 23.396], [9.38, 2.893, 19.45], [4.205, 8.223, 22.974], [7.703, 1.5, 21.582], [5.928, 1.43, 18.257], [5.953, 5.636, 21.874], [7.71, 5.73, 17.805], [0.729, 2.616, 17.736], [5.918, 5.391, 19.683], [9.505, 8.046, 19.602], [2.454, 7.076, 23.399], [0.781, 7.933, 17.677], [5.953, 0.387, 21.872], [9.454, 7.076, 23.398], [5.902, 0.015, 19.779], [4.142, 5.336, 17.754], [4.202, 4.222, 21.391], [0.715, 9.28, 19.265], [7.703, 9.474, 21.386], [2.354, 6.57, 18.024], [4.202, 9.473, 21.389], [4.246, 0.079, 17.756], [2.451, 9.518, 23.347], [2.453, 0.388, 21.873], [0.704, 6.751, 21.583], [9.454, 0.388, 21.871], [5.954, 1.827, 23.397], [5.953, 4.268, 23.349], [3.688, 8.484, 14.637], [9.435, 5.379, 19.709], [7.704, 2.972, 22.973], [4.204, 1.5, 21.584], [2.427, 5.378, 19.717], [4.204, 6.749, 21.586], [7.702, 4.223, 21.389], [2.451, 4.267, 23.349], [7.636, 4.206, 19.282], [9.454, 5.637, 21.874], [7.811, 9.287, 19.243], [6.605, 4.092, 15.754], [7.689, 0.337, 18.012], [2.412, 1.456, 18.047], [4.212, 4.024, 19.317], [9.453, 4.266, 23.346], [2.43, 0.121, 19.662], [9.435, 1.529, 17.977], [5.954, 9.518, 23.346], [0.673, 3.969, 19.284], [9.568, 6.704, 18.023], [4.204, 2.972, 22.974], [4.865, 6.108, 15.426], [3.952, 7.834, 17.133], [2.011, 1.435, 14.257], [8.977, 1.993, 15.881], [4.478, 2.071, 14.258], [5.488, 3.021, 12.053], [2.274, 6.435, 15.774], [7.31, 2.589, 15.777], [0.371, 9.286, 15.748], [2.585, 8.077, 19.405], [4.541, 10.525, 15.402], [1.414, 4.033, 11.451], [8.553, 8.508, 17.446], [8.868, 0.76, 13.727], [4.252, 3.904, 15.672], [0.524, 6.244, 14.151], [0.632, 0.106, 17.673], [6.157, 1.366, 16.178], [4.203, 2.649, 17.723]]}, "run_times": ["melt and quench of 2 cells with the learned potential PET-MAD, 64 runs (163 atoms): 2,409 to 5,309 s each on 4 vCPUs (AMD EPYC, Intel Xeon).", "r²SCAN relaxation, 127 runs (163 atoms): 123 to 1,104 s each on 16 vCPUs (AMD EPYC, Intel Xeon).", "HSE06 single point, 4 runs (163 atoms): 705 to 958 s each on 16 vCPUs (AMD EPYC, Intel Xeon)."]}